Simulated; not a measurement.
{"formula": "TbScGe", "space_group": "I4/mmm", "property": "electron–phonon coupling and superconductivity", "method": {"name": "An attempt at harmonic phonons and their coupling to the electrons by linear response in r²SCAN, without spin–orbit coupling, and then at the isotropic Eliashberg equations, with an assumed μ* of 0.13, the conventional value (arXiv:cond-mat/9604124), which we take at the phonons' root mean square energy", "program": "our DFT code", "known_error": "In our tests on 39 superconductors it gave 0.3 to 5.5 times the measured transition temperature, and typically 1.3 times, on 20 its λ was typically 1.5 times the value inferred from experiment, and a few metals that hardly superconduct, or don't, got transitions of up to 12 K, but no crystal in those tests has 4f moments."}, "notes": ["The remaining notes are on the crystal's structure and ground state.", "Tb is calculated as trivalent, with its 4f electrons held in the core, so their moment and levels are left out. Its PAW file is pslibrary's, regenerated with an added f projector that was set by agreement with VASP.", "r²SCAN can give a metal moments that are too large, or that the real one lacks, and can choose the wrong order."], "values": {"electron_phonon_coupling_lambda": null, "superconducting_temperature_without_4f_moments_K": null}, "structure": {"cell": {"a": 4.238, "c": 15.565}, "sites": [["Tb", "4e", 0, 0, 0.1776], ["Sc", "4c", 0, 0.5, 0], ["Ge", "4e", 0, 0, 0.373]], "relaxed_in": "r²SCAN", "starting_structure": "a calculated one from the Materials Project"}, "ground_state": {"method": "r²SCAN", "program": "our DFT code", "energy_above_hull_meV_per_atom": 0, "magnetic_order_without_4f_moments": "ferromagnetic"}, "notes_on_the_results": {"notes": ["No value is given. The ground state has moments, which a run in PBEsol didn't keep, and this calculation is of the crystal without them.", "The run for the linear response has 2.6 times as many states at the Fermi level as the ground state's, so its coupling could be that of another state. Relaxed again, its volume is 0.1% larger. The run's numbers follow all the same. They may be far off.", "Our DFT code relaxed the crystal again in r²SCAN, where its volume is 0.1% larger. Linear response gave its harmonic phonons and their coupling to the electrons, on a mesh that stands for a supercell 12 Å wide. The electrons' smearing of 0.4 eV, with which the phonons were calculated, can hide a weak charge-density wave. For the sums over the Fermi surface, the phonons and their coupling were interpolated onto a much denser mesh.", "Coupling: λ = 0.66, with 1.39 states per eV per atom at r²SCAN's Fermi level. The density of states is averaged over much less than 0.1 eV, and a mean over that range differs from it. The phonons that couple have a logarithmic mean of 13.4 meV and a root mean square of 16.3 meV, so λ⟨ω²⟩ = 174 meV². That product goes inversely as the mass of the atoms that move, so it weighs light atoms most, and compares the strength of scattering only between crystals of like masses. The highest phonon is 32.5 meV.", "Phonons under 12.2 meV give half of λ. By wavevector, the 39% of the zone that couples most strongly gives half. The three lowest of the 18 branches give 34%. By the atoms that move, Tb gives 0.32, Sc gives 0.21 and Ge gives 0.14.", "Transition: the isotropic Eliashberg equations give 3.2 K with an assumed repulsion of μ* = 0.13 at the phonons' root mean square energy, 4.4 K with 0.10 and 2.1 K with 0.16. McMillan's formula gives 3.5 K, and Allen and Dynes's 3.6 K.", "The anisotropic equations, which let the gap vary over the Fermi surface as it can in a clean crystal, and follow the density of states away from the Fermi level, give 3.7 K. At a quarter of that temperature, the middle 90% of the states at the Fermi level have gaps of 0.40 to 0.71 meV, a spread of 57% of their mean.", "The coupling makes the electrons 1 + λ = 1.66 times as heavy, and with that their heat capacity over the temperature is γ = 16.27 mJ/(mol K²) per formula unit. The bands alone give a plasma energy of E = 2.8 eV and a Fermi speed of v = 0.22 × 10⁶ m/s, in the mean over directions. Without defects, the London penetration depth is then ħc√(1 + λ)/E = 91 nm. Mitrović's fit gives a superconducting gap of Δ = 0.488 meV for the isotropic transition, and so a coherence length of ħv/(πΔ(1 + λ)) = 58.1 nm.", "With an eighth of the points on the mesh for the Fermi surface, λ comes out within 1%, and the transition within 0.1 K. The full mesh's density of states is within 3% of the converged one. The phonons' own mesh wasn't refined. The phonons were calculated directly at none of the wavevectors that would double the primitive cell, so an instability there could be missed.", "The Fermi level lies on a narrow peak, where the density of states is 35% above its mean over about 0.2 eV either way. The smeared phonons don't feel that peak, and scattering would wash it out, so λ may be too high. Spin fluctuations are left out, and if they are strong here they would lower the transition, or remove it. The 4f moments of Tb, which would break the pairs and could remove any transition, are left out."]}, "run_times": {"this_property": ["Our DFT code, r²SCAN single point, 2 runs (6 atoms): 6 s (64 k-points) and 15 s (800 k-points) on 4 vCPUs (AMD EPYC).", "Our DFT code, r²SCAN relaxation (6 atoms, 400 k-points, 5 steps): 18 s on 4 vCPUs (AMD EPYC).", "Our DFT code, r²SCAN DFPT electron–phonon coupling with its ground state, Boltzmann resistivity and Eliashberg equations (6 atoms, 243 k-points, 9-point q-mesh, 4,608-point fine k- and q-mesh): 24 min on 16 vCPUs (AMD EPYC).", "Together these used 6.3 vCPU-hours."]}}